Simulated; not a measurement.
{"formula": "MnGeI4", "space_group": "C2/m", "property": "altermagnetism and spin splitting", "method": {"name": "r²SCAN+U+rVV10 (U = 1.7 eV on Mn)", "program": "dft", "known_error": "Its classing of a given order agreed with a second analysis for all 137 antiferromagnets in our tests, so it is as sure as the calculated order and structure."}, "notes": ["These values belong to the calculated collinear order, which may well not be the real one, and another order would have others.", "The values leave out spin–orbit coupling.", "The remaining notes are on the crystal's structure and ground state.", "In our tests on five chlorides and bromides, the gap in r²SCAN with a U was up to 1.5 eV too narrow.", "r²SCAN+U+rVV10 can choose the wrong magnetic order, or give one to a crystal that really has none."], "structure": {"cell": {"a": 15.511, "b": 4.181, "c": 7.278, "beta": 117.81}, "sites": [["Mn", "2a", 0, 0, 0], ["Ge", "2d", 0, 0.5, 0.5], ["I", "4i", 0.1251, 0, 0.799], ["I", "4i", 0.3773, 0, 0.7173]], "relaxed_in": "r²SCAN+U+rVV10 (U = 1.7 eV on Mn)", "starting_structure": "a calculated one from the Alexandria database"}, "values": {"is_altermagnet": false, "largest_spin_moment_within_a_sphere_μB": 4.63}, "ground_state": {"method": "r²SCAN+U+rVV10", "program": "dft", "energy_above_hull_meV_per_atom": 1, "magnetic_order": "antiferromagnetic"}, "notes_on_the_results": {"notes": ["In the calculated order, spins are parallel out to 4.18 Å, and opposed in all of the Mn–Mn pairs at 7.28 Å and in none at 8.03 Å. The real crystal's pattern can be another.", "It isn't an altermagnet, since a translation takes one spin's atoms to the other's, which makes the two spins' bands the same at every k-point. None of the orders that were searched is one."]}}